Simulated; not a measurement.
{"material": "amorphous Si₃N₄", "nominal_atomic_percent": {"N": 57.14, "Si": 42.86}, "how_its_cells_were_made": "The learned potential PET-MAD-S 1.6 cooled 6 melts of about 98 atoms (starting temperature 3700 to 4200 K) at 82 to 93 K/ps, with its pressure corrected to DFT's, to 45% of their starting temperature, and then to 300 K in a few ps. VASP, in r²SCAN+rVV10 without spin, then relaxed each glass's atoms and volume at 0 K. Springs kept the hot anions from pairing. So fast a quench leaves more disorder than a real glass has, and the composition may really crystallise or unmix.", "cell": "Number 6 of 6. One cell's values scatter about the glass's.", "atoms_in_the_cell": {"N": 56, "Si": 42}, "structure": {"method": "A learned potential's quench, last relaxed in r²SCAN+rVV10 by our DFT code.", "cubic_cell_side_angstrom": 10.32, "positions_angstrom": {"N": [[2.74, 3.84, 5.93], [2.13, 3.71, 8.96], [5.5, 7.82, 7.02], [10.1, 9.78, 10.21], [5.19, 5.14, 6.2], [0.54, 7.92, 1.45], [3.66, 5.91, 8.2], [8.95, 5.99, 2.7], [4.12, 10.3, 8.92], [3.84, 10.18, 3.64], [8.88, 8.63, 3.27], [8.93, 5.06, 7.9], [9.98, 2.38, 6.16], [8.97, 4.39, 5.13], [6.9, 6.26, 0.76], [6.24, 5.1, 9.01], [5.24, 2.33, 2.71], [7.19, 6.73, 4.79], [1.17, 6.21, 8.31], [2.32, 4.95, 3.51], [7.09, 0.79, 6.68], [7.53, 1.78, 1.32], [7.53, 9.09, 0.55], [7.96, 1.83, 4.17], [6.51, 0.91, 9.36], [4.28, 2.35, 10.25], [2.52, 1.16, 6.84], [2.59, 8.95, 0.56], [8.4, 4.26, 0.26], [7.3, 4.2, 2.93], [4.92, 1.97, 5.39], [4.56, 4.77, 1.3], [8.87, 7.0, 9.41], [1.27, 0.43, 2.24], [4.91, 2.66, 7.69], [0.98, 10.26, 4.89], [1.84, 1.02, 9.53], [0.63, 7.52, 4.11], [5.24, 10.06, 1.25], [4.95, 7.63, 10.04], [0.43, 2.92, 3.49], [2.48, 2.93, 1.47], [8.32, 9.38, 8.29], [8.93, 9.64, 5.61], [3.02, 7.07, 2.66], [6.53, 9.74, 4.15], [0.45, 0.07, 7.68], [7.17, 3.43, 6.95], [2.74, 8.55, 7.85], [10.3, 2.17, 0.64], [2.55, 6.63, 5.78], [2.7, 1.99, 4.05], [5.96, 7.94, 2.59], [8.91, 1.77, 8.97], [10.28, 7.75, 6.95], [2.32, 5.92, 0.51]], "Si": [[7.64, 0.33, 5.11], [8.72, 2.57, 0.22], [0.11, 0.99, 9.45], [4.27, 7.6, 8.15], [2.16, 0.36, 3.69], [2.28, 5.31, 9.2], [7.91, 5.14, 1.63], [9.87, 6.48, 8.1], [1.97, 3.5, 4.32], [4.33, 1.54, 3.91], [5.83, 4.27, 7.6], [8.86, 3.79, 6.76], [9.42, 2.79, 4.55], [5.37, 5.73, 0.06], [1.01, 9.56, 1.02], [6.78, 0.36, 0.64], [4.26, 3.03, 1.44], [3.57, 2.41, 6.45], [7.75, 0.67, 8.26], [1.67, 7.39, 7.15], [8.8, 8.71, 9.79], [2.47, 10.31, 8.19], [6.36, 7.9, 0.93], [7.27, 8.21, 3.73], [7.97, 5.46, 9.38], [3.44, 5.34, 6.5], [0.84, 1.05, 6.33], [0.98, 2.16, 1.99], [7.0, 2.51, 2.82], [10.1, 9.02, 4.51], [2.51, 2.54, 10.02], [9.91, 7.39, 2.72], [4.14, 9.38, 0.06], [9.55, 9.27, 7.16], [8.07, 5.33, 4.07], [3.07, 5.4, 1.99], [6.18, 2.15, 6.47], [2.15, 7.44, 1.22], [4.97, 1.46, 9.06], [5.99, 6.66, 6.02], [2.12, 6.64, 4.1], [5.23, 9.47, 2.96]]}}, "density": {"method": "The volume that VASP's r²SCAN+rVV10 gave after the learned potential's quench.", "known_error": "It was 4% from the measured density (root mean square) in 45 oxide glasses and dense films.", "g_per_cm3": 2.97}, "thermal_conductivity": {"method": "Calculated by the harmonic theory of Allen and Feldman, in r²SCAN+rVV10 without spin, by our plane-wave PAW DFT code. That relaxed the cell's atoms again at its volume, to 0.003 eV/Å, and found its force constants by perturbation theory, at 500 eV and Γ. They were interpolated to 4×4×4 wavevectors, with the long-ranged forces of the Born charges. A mode's diffusivity sums its couplings to the others by the heat flux, and we gave that sum's delta function a Gaussian's standard deviation of 1.9 meV, which is four spacings of the lower half of the modes. The modes have Bose–Einstein statistics, and the structure is frozen at every temperature. Anharmonicity, the long free paths of sound waves, any electrons' heat and a film's interfaces are left out.", "known_error": "It usually reads low, and it failed its check on films. For about 55 bulk oxide glasses at room temperature, it gave a median 0.8 of the measured value, and 0.65 to 1.1 for eight in ten. About a quarter of those were measured as diffusivities, which we multiplied by our own heat capacities. For 19 oxide and nitride films the median was 0.8 too, but that range was 0.5 to 1.6, and it predicted the changes between one laboratory's films no better than assuming none. In–Zn and In–Ga–Zn oxides read 0.45 to 0.75, and no oxide of Hf or Zr could be checked. Other temperatures are nearly unchecked, and the cold values can be much lower still, as Si₃N₄'s was at 100 K.", "cautions": ["Some of these results are doubtful; see the notes after them."], "at_300_k_w_per_m_k": 1.45, "along_x_y_and_z_at_300_k_w_per_m_k": [1.43, 1.42, 1.5], "by_temperature_w_per_m_k": {"100 K": 0.515, "150 K": 0.845, "200 K": 1.1, "250 K": 1.3, "300 K": 1.45, "400 K": 1.65, "500 K": 1.77, "600 K": 1.85}, "notes_on_the_results": {"cautions": ["In this cell, halving or doubling the Gaussian changes the value at 100 K by 20%."]}}, "dielectric_response": {"method": "Perturbation theory in r²SCAN+rVV10 by our DFT code, on a shifted 2×2×2 mesh, with the ions' part from the harmonic modes at Γ. One soft mode can dominate that part in a cell.", "known_error": "These weren't themselves checked against measurements. In 356 oxide cells both constants were a median 2% above those of a method in VASP, whose static constant erred by about 25% against measured oxides. That one was 1.6 to 1.8 times too high for five of nine films with much La or Zr, and only 0.4 to 0.6 of the four highest measured constants, those of Nb₂O₅, SrTa₂O₆, LaLuO₃ and a bismuth borate.", "electronic_dielectric_constant": 4.12, "static_dielectric_constant": 8.65, "mean_born_charges_e": {"N": -2.47, "Si": 3.3}}, "run_times": ["r²SCAN+rVV10 relaxation, perturbation theory with a field and Allen–Feldman sums in our DFT code (98 atoms): 211 s on 16 vCPUs (AMD EPYC)."]}